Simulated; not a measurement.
{"formula": "Na2CaUO4", "space_group": "P2/m", "property": "Bader charges", "method": {"name": "r²SCAN+U (U = 1 eV on uranium), with Bader's analysis of the density", "program": "our DFT code", "known_error": "In our tests on over 100 crystals, our DFT code's and VASP's mean charges of an element differed by 0.01 e in the median, and by about 0.3 e at most, in perchlorates, where our DFT code's match a calculation with all the electrons."}, "notes": ["A Bader charge is not an oxidation state: in a salt it's usually smaller, and in an alloy it also counts how the atoms share the space.", "Our own script averages the atoms' charges, and gives any maximum of the density on a bond between two like atoms of a non-metal or metalloid to those atoms.", "The values leave out spin–orbit coupling.", "The remaining notes are on the crystal's structure and ground state.", "The ground state's moments on uranium are the spins alone, without the orbital moments that spin–orbit coupling brings. The real moments on uranium, and their order, may be quite different, or they may vanish.", "In our tests on UO₂, CeO₂ and CeF₃, the gap in r²SCAN+U was about 1 to 3 eV too narrow (against the measured gaps in Chen and Kaltsoyannis, J. Phys. Chem. C 126, 11426, 2022; Lukens et al., Chemical Science, 2023; and Itoh et al., Journal of Luminescence, 2009).", "With spin–orbit coupling a gap in r²SCAN+U is usually too narrow, so it needn't be nearer the real one than the gap without.", "r²SCAN+U can choose the wrong magnetic order, or give one to a crystal that really has none."], "caution": "The crystal's structure or ground state is in some doubt; see the notes after the results.", "values": {"mean_charges_e": {"Na": 0.87, "Ca": 1.54, "U": 2.42, "O": -1.42}, "mean_basin_volumes_Å3": {"Na": 8.7, "Ca": 11.8, "U": 17.3, "O": 17.0}}, "structure": {"cell": {"a": 5.814, "b": 3.505, "c": 5.933, "beta": 108.96}, "sites": [["Na", "1a", 0, 0, 0], ["Na", "1f", 0, 0.5, 0.5], ["Ca", "1e", 0.5, 0.5, 0], ["U", "1g", 0.5, 0, 0.5], ["O", "2m", 0.2888, 0, 0.743], ["O", "2n", 0.2783, 0.5, 0.2696]], "relaxed_in": "r²SCAN+U (U = 1 eV on uranium)", "starting_structure": "a calculated one from the Alexandria database"}, "ground_state": {"method": "r²SCAN+U", "program": "our DFT code", "energy_above_hull_meV_per_atom": 29, "magnetic_order": "ferromagnetic", "kind_of_order_is_decided_in_this_method": false}, "notes_on_the_results": {"notes": ["The remaining notes are on the crystal's structure and ground state.", "The magnetic order is undecided, since the lowest states are too close to rank with confidence."]}, "run_times": {"this_property": ["Our DFT code, r²SCAN+U single point with Bader charges (8 atoms, 360 k-points, spin-polarised): 31 s on 16 vCPUs (Intel Xeon)."]}}